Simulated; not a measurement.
{"formula": "MoRhPdPt", "space_group": "P4mm", "property": "plasma frequency and Fermi velocity", "method": {"name": "r²SCAN", "program": "The DFT code and BoltzTraP2 26.3.1", "known_error": "In our tests on 28 metals, its plasma frequencies missed the measured ones by 13% in the median and were mostly too high, most of all in the magnets Fe and FeSn, at 1.7 and 2.6 times the measured."}, "notes": ["BoltzTraP2 interpolated the bands from 315 irreducible k-points. The sums over the Fermi surface are at 300 K, without spin–orbit coupling. The plasma frequency is Drude's, unscreened. All electrons are taken to have one mean free path λ, which isn't calculated. Correlations that make electrons heavier are left out."], "values": {"plasma_frequency_eV": 6.95, "rms_fermi_velocity_1e5_m_per_s": 5.97, "resistivity_times_mean_free_path_1e-16_ohm_m2": 6.38, "lowest_plasma_frequency_eV": 4.67, "highest_plasma_frequency_eV": 7.85, "resistivity_times_mean_free_path_along_best_axis_1e-16_ohm_m2": 5.07, "resistivity_times_mean_free_path_along_worst_axis_1e-16_ohm_m2": 13.2}, "structure": {"cell": {"a": 2.752, "c": 7.823}, "sites": [["Mo", "1a", 0, 0, 0], ["Rh", "1b", 0.5, 0.5, 0.2293], ["Pd", "1a", 0, 0, 0.4875], ["Pt", "1b", 0.5, 0.5, 0.752]], "relaxed_in": "r²SCAN", "starting_structure": "a calculated one from the Alexandria database"}, "ground_state": {"method": "r²SCAN", "program": "dft", "energy_above_hull_meV_per_atom": 50, "magnetic_order": "none"}, "notes_on_the_results": {"notes": ["The plasma frequency is 7.85 eV in the ab plane and 4.67 along c, with a root mean square of 6.95. On their own k-mesh, these sums have 0.77 states per eV and atom at the Fermi level.", "The resistivity times λ is 5.07 × 10⁻¹⁶ Ω m² in the ab plane and 13.2 along c, with a harmonic mean of 6.38."]}, "run_times": {"this_property": ["r²SCAN single point with band energies, 3 runs (4 atoms, 726 k-points): from 13 s (bands at 126 k-points) to 19 s (bands at 315 k-points) on 4 vCPUs (AMD EPYC), summing to 49 s.", "BoltzTraP2, band interpolation and Boltzmann transport, 2 runs (4 atoms, 8 bands): 16 s (315 irreducible k-points) and 17 s (126 irreducible k-points) on 4 vCPUs (AMD EPYC).", "Together these used 5.5 vCPU-minutes."]}}